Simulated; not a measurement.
{"formula": "PrH2", "space_group": "Fm-3m", "property": "relaxed structure and ground state", "method": {"name": "r²SCAN", "program": "VASP 6.6.1", "in_general": "The crystal is relaxed with density functional theory in VASP, a plane-wave PAW code, using r²SCAN, a meta-GGA functional, with spin. DFT starts from a learned potential's guess (PET-MAD or PET-OMat) where that lies near the starting structure, and from the starting structure too where the guess goes far. A few collinear magnetic orders are tried wherever a moment survives, and the relaxation keeps the starting symmetry unless such an order lowers it. All this is at 0 K, for perfectly ordered crystals, without zero-point energy, spin–orbit coupling, a Hubbard U or long-range dispersion forces. VASP gives the energies, forces and stresses, and our own optimiser moves the atoms and the cell, with the stress corrected for the finite cutoff.", "caveats": ["Holding 4f in the core leaves false steps in formation energy. Beyond La's own error against measurement, our sesquioxides in plain r²SCAN are bound too weakly by 0.4 eV for each Pr, 0.2 for Nd and 0.1 for Sm, Gd or Lu, and too strongly by 0.1 for Tb to Er and 0.25 for Tm.", "The steps are smaller in halides and alloys. The energy above competing phases mostly cancels these steps. A frozen 4f shell overstates the lanthanides' contraction. In our r²SCAN tests against measured cells, insulators' volumes were typically 2% too large with Pr or Nd and 1 to 2% too small with Dy to Tm, against 0.5% too large with Y, La or Lu.", "Our PAW files hold the 4f electrons of Pr in the core, as those of a trivalent ion, so its 4f moments and levels are left out unless a method treats that shell by name."]}, "notes": ["Pr is calculated as trivalent, with its 4f electrons held in the core, so their moment and levels are left out.", "Holding 4f in the core leaves false steps in formation energy. Beyond La's own error against measurement, our sesquioxides in plain r²SCAN are bound too weakly by 0.4 eV for each Pr, 0.2 for Nd and 0.1 for Sm, Gd or Lu, and too strongly by 0.1 for Tb to Er and 0.25 for Tm. The steps are smaller in halides and alloys. The energy above competing phases mostly cancels these steps. A frozen 4f shell overstates the lanthanides' contraction. In our r²SCAN tests against measured cells, insulators' volumes were typically 2% too large with Pr or Nd and 1 to 2% too small with Dy to Tm, against 0.5% too large with Y, La or Lu."], "values": {"volume_Å3_per_atom": 14.3, "density_g_per_cm3": 5.53, "formation_energy_eV_per_atom": -0.724, "band_gap_eV": 0.0, "magnetic_order_without_4f_moments": "none"}, "structure": {"cell": {"a": 5.557}, "sites": [["Pr", "4a", 0, 0, 0], ["H", "8c", 0.25, 0.25, 0.25]], "relaxed_in": "r²SCAN", "starting_structure": "a measured one, of the deuterated compound, from the Crystallography Open Database", "before_relaxation": {"space_group": "Fm-3m", "cell": {"a": 5.491}, "sites": [["Pr", "4a", 0, 0, 0], ["H", "8c", 0.25, 0.25, 0.25]]}}, "measured": ["Measured at an unlisted temperature: a = 5.491 Å (Arons and Cable, Solid State Communications 55, 835, 1985; COD 1537670). That crystal had deuterium in place of hydrogen. The relaxed volume is 3.6% larger."], "notes_on_the_results": {"notes": ["Relaxed PrH₂: space group Fm-3m, 3 atoms in the primitive cell, 14.30 Å³ per atom, 5.53 g/cm³", "Neighbours: Pr has 8 H at 2.41 Å and 12 Pr at 3.93 Å [PrH₈ cube]. H has 4 Pr at 2.41 Å.", "Formation energy: −0.724 eV per atom, from double hcp Pr (space group P6_3/mmc) and H₂ molecules.", "Magnetism: no moments. No lower state came from starting with parallel spins. The first, coarse run had moments, which died in the relaxation. Pr's 4f moment is left out, since its 4f electrons are held in the core.", "Band gap (r²SCAN): none, so it is a metal. The density of states at the Fermi level, averaged over about 0.1 eV, is 0.26 per eV per atom."]}, "run_times": {"this_calculation": ["VASP, r²SCAN single point, 3 runs (3 atoms, light settings): from 15 s (8×8×8 k-mesh) to 27 s (8×8×8 k-mesh, spin-polarised) on 4 vCPUs (Intel Xeon), summing to 60 s.", "The learned potential PET-OMat, finite-difference Hessian to precondition DFT's relaxation, 3 runs (3 atoms): 11 to 14 s each on 4 vCPUs (Intel Xeon), summing to 36 s.", "VASP, r²SCAN relaxation, 3 runs (3 atoms): from 42 s (8×8×8 k-mesh, spin-polarised, 2 steps) to 74 s (14×14×14 k-mesh, 3 steps) on 4 vCPUs (Intel Xeon), summing to 2.7 min.", "VASP, r²SCAN single point with band energies (3 atoms, 1,024 k-points, bands at 108 k-points): 42 s on 4 vCPUs (AMD EPYC).", "Together these used 20 vCPU-minutes."]}}